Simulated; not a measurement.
{"formula": "WTeCl9", "space_group": "P-1", "property": "Bader charges", "method": {"name": "r²SCAN+U+rVV10 (U = 3 eV on W), with Bader's analysis of the density", "program": "our DFT code", "known_error": "In our tests on over 100 crystals, our DFT code's and VASP's mean charges of an element differed by 0.01 e in the median, and by about 0.3 e at most, in perchlorates, where our DFT code's match a calculation with all the electrons."}, "notes": ["Sites are numbered by element in the order of the structure's list, and are given only where an element's atoms differ by 0.05 e or more.", "A Bader charge is not an oxidation state: in a salt it's usually smaller, and in an alloy it also counts how the atoms share the space.", "Our own script averages the atoms' charges, and gives any maximum of the density on a bond between two like atoms of a non-metal or metalloid to those atoms.", "The values leave out spin–orbit coupling.", "The remaining notes are on the crystal's structure and ground state.", "The magnetic orders were compared without spin–orbit coupling, which is strong on W, and can change which is lowest.", "r²SCAN+U+rVV10 can choose the wrong magnetic order, or give one to a crystal that really has none.", "A U can give moments to a compound with one d electron that really has none, as it does the metal SrVO₃, and VO₂, whose ions really pair."], "caution": "The crystal's structure or ground state is in some doubt; see the notes after the results.", "structure": {"cell": {"a": 6.3, "b": 9.165, "c": 11.06, "alpha": 73.57, "beta": 74.67, "gamma": 88.82}, "sites": [["W", "2i", 0.073, 0.2573, 0.2964], ["Te", "2i", 0.3738, 0.3273, 0.8327], ["Cl", "2i", 0.0001, 0.3037, 0.0882], ["Cl", "2i", 0.067, 0.4947, 0.6947], ["Cl", "2i", 0.1688, 0.2472, 0.4818], ["Cl", "2i", 0.1888, 0.1084, 0.8329], ["Cl", "2i", 0.2278, 0.0315, 0.2848], ["Cl", "2i", 0.2718, 0.8549, 0.6113], ["Cl", "2i", 0.3774, 0.8072, 0.0622], ["Cl", "2i", 0.3993, 0.6379, 0.3765], ["Cl", "2i", 0.4262, 0.3893, 0.1697]], "relaxed_in": "r²SCAN+U+rVV10 (U = 3 eV on W)", "starting_structure": "a calculated one from the Materials Project"}, "values": {"mean_charges_e": {"W": 2.36, "Te": 1.88, "Cl": -0.47}, "charges_of_unlike_sites_e": {"Cl1": -0.55, "Cl2": -0.57, "Cl3": -0.43, "Cl4": -0.42, "Cl5": -0.47, "Cl6": -0.44, "Cl7": -0.41, "Cl8": -0.39, "Cl9": -0.56}, "mean_basin_volumes_Å3": {"W": 11.7, "Te": 19.0, "Cl": 29.3}}, "ground_state": {"method": "r²SCAN+U+rVV10", "program": "our DFT code", "energy_above_hull_meV_per_atom": 6, "magnetic_order": "ferromagnetic", "kind_of_order_is_decided_in_this_method": false}, "notes_on_the_results": {"notes": ["The remaining notes are on the crystal's structure and ground state.", "The magnetic order is undecided, since the lowest states are too close to rank with confidence.", "The gap depends on the order: in r²SCAN+U+rVV10 and on the same k-points, another state, with opposed spins and no net moment, has a gap that is 0.17 eV wider.", "The gap in r²SCAN+U+rVV10 may be too narrow, but a U on Mo or W can also open a gap in a crystal that is really a metal."]}, "run_times": {"this_property": ["Our DFT code, r²SCAN+U+rVV10 single point with Bader charges (22 atoms, 72 k-points, spin-polarised): 1.8 min on 16 vCPUs (Intel Xeon)."]}}